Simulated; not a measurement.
{"formula": "MgIrCuZn", "space_group": "Pmmm", "property": "optical response and colour of a metal", "method": {"name": "r²SCAN", "program": "dft", "known_error": "In our tests on 21 metals, its reflectance near 633 nm missed the measured one by 4 percentage points in the median, but by 19 to 28 in copper, TiN and AuAl₂, and in an earlier test by 38 in VN."}, "notes": ["The spectrum is that of independent particles, without local fields or spin–orbit coupling. The free electrons' damping isn't calculated, but taken as 0.1 eV. The transitions between bands are smeared by 0.1 eV, and their lifetimes, which would smooth peaks and dips, are left out.", "A reflectance is a flat surface's at normal incidence, and the colour is that of its mirror reflection in daylight. They and ε are means over polarisations. The film is free-standing and has that mean ε, and the sunlight is AM1.5G. The sphere is far smaller than the wavelength, and a value for a range is a mean over photon energy. The dip is the lowest clear local minimum from 390 to 750 nm, and its place is only rough.", "r²SCAN puts the filled d bands of Cu too high, so any transitions from them begin too low, in a true metal by some tenths of an eV.", "The lowest plasmon is taken as the first energy at which ε₁ rises through zero with an ε₂ under 2, or under 5 if that zero is sharp. The strongest peak of energy loss can lie far higher. Over 8 eV ε₁ often grazes zero, so the plasmon can be many eV wide, and another zero could have counted. Its energy hasn't been tested against measurement."], "structure": {"cell": {"a": 3.631, "b": 3.845, "c": 3.941}, "sites": [["Mg", "1a", 0, 0, 0], ["Ir", "1d", 0.5, 0, 0.5], ["Cu", "1f", 0.5, 0.5, 0], ["Zn", "1g", 0, 0.5, 0.5]], "relaxed_in": "r²SCAN", "starting_structure": "a calculated one from the Alexandria database"}, "values": {"unscreened_plasma_energy_of_free_electrons_eV": 5.72, "least_unscreened_plasma_energy_over_polarisations_eV": 5.2, "polarisation_of_plasmon_and_onset": "along a", "lowest_plasmon_eV": 17.05, "interband_onset_eV": null, "reflectance_percent": {"450 nm": 50, "550 nm": 51, "633 nm": 55, "650 nm": 56}, "permittivity_at_633_nm": {"ε1": -3.9, "ε2": 15}, "dip_in_reflectance": {"wavelength_nm": 490, "reflectance_percent": 48}, "interband_ε2": {"0.5 eV": 61, "0.75 eV": 39, "1 eV": 31, "1.25 eV": 23, "1.5 eV": 20, "2 eV": 15, "3 eV": 14, "5 eV": 7.0}, "plasmonic_quality_−ε1/ε2_at_633_nm": 0.26, "colour_CIELAB": {"L*": 77, "a*": 3, "b*": 2, "C*": 3}, "sunlight_absorbed_by_an_opaque_piece_percent": 37, "daylight_through_a_10_nm_film_percent": 30, "width_of_hyperbolic_range_eV": 0.0, "absorption_of_a_small_sphere_in_water_um2_per_um3": {"400 to 700 nm": 18, "700 to 1350 nm": 5.5}, "mean_interband_ε2_from_800_to_2500_nm": 32}, "ground_state": {"method": "r²SCAN", "program": "dft", "energy_above_hull_meV_per_atom": 39, "magnetic_order": "none"}, "notes_on_the_results": {"notes": ["The free electrons' plasma energy is 5.72 eV (6.2 along a, 5.2 along b and 5.7 along c). The plasmon is given for light polarised along a, where the crystal conducts best. That polarisation's ε₁ first rises through zero at 2.40 eV, but with an ε₂ of 14 that is too damped to count as a plasmon. The lowest zero that is sharp, or has little loss, is the plasmon at 17.05 eV.", "Up to 8 eV, the mean ε₂ of the transitions between bands has a local peak of 62 at 0.5 eV. For light polarised along a, the ε₂ of the transitions between bands is already over 1 at 0.3 eV, the lowest energy that is looked at, so no onset is given. A clear window, in which it stays under 1 just above the plasmon, is looked for only where the plasmon lies under 5 eV.", "At 633 nm, depending on the polarisation, it reflects 56% along a, 53% along b and 56% along c, a contrast of 4 points by the unrounded values.", "The absorption of a small sphere of it in water has no strong, clear peak between 0.5 and 5 eV, but rises to 71 μm² per μm³ by 5 eV. The sphere's plasmon needs ε₁ near −3.5 and a small ε₂.", "From 7.21 eV to 7.97 eV, ε₁ is negative for one polarisation and positive for another, and that is the widest of several such stretches. But to count as hyperbolic it has to be larger in size than ε₂ in both, and no such range is 0.05 eV wide. Within that stretch it comes nearest at 7.60 eV, where ε is −0.40 + 3.3i along a, −1.3 + 4.4i along b and 0.66 + 4.0i along c."]}, "run_times": {"this_property": ["r²SCAN single point with independent-particle optics (4 atoms, 1,024 k-points, 54 bands, k·p interpolation between the k-points): 34 s on 4 vCPUs (AMD EPYC)."]}}